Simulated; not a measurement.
{"formula": "Ca3MgAu4", "space_group": "P4/mmm", "property": "electric field gradients and quadrupole couplings", "method": {"name": "r²SCAN", "program": "dft", "known_error": "These runs use's own PAW data, which differ from the ground state's."}, "notes": ["The gradients are for atoms at rest. Vzz is the tensor's principal value of largest size. A coupling is the size of eQVzz/h, for the isotope's tabulated quadrupole moment Q (Stone, IAEA, INDC(NDS)-0833, 2021). A site's number counts its element's sites in the structure's order.", "Spin–orbit coupling is left out, which can move the gradients at and beside Au. In our tests it moved some heavy elements' by next to nothing, and Bi's in Bi₂Se₃ by over half."], "caution": "Some of these results are doubtful; see the notes after them.", "values": {"sites": {"Ca1": {"Vzz_1e21_V_per_m2": -0.8, "asymmetry": 0.0, "isotope": "43Ca", "quadrupole_coupling_size_MHz": 0.79, "highest_NQR_line_MHz": 0.169}, "Ca2": {"Vzz_1e21_V_per_m2": -0.48, "asymmetry": 0.0, "isotope": "43Ca", "quadrupole_coupling_size_MHz": 0.469, "highest_NQR_line_MHz": 0.101}, "Mg": {"Vzz_1e21_V_per_m2": 0.54, "asymmetry": 0.0, "isotope": "25Mg", "quadrupole_coupling_size_MHz": 2.58, "highest_NQR_line_MHz": 0.773}, "Au1": {"Vzz_1e21_V_per_m2": 2.92, "asymmetry": 0.0, "Vzz_axis": "along c", "isotope": "197Au", "quadrupole_coupling_size_MHz": 38.6, "highest_NQR_line_MHz": 19.3}, "Au2": {"Vzz_1e21_V_per_m2": -7.94, "asymmetry": 0.0, "Vzz_axis": "along c (towards a neighbouring Au)", "isotope": "197Au", "quadrupole_coupling_size_MHz": 105, "highest_NQR_line_MHz": 52.5}}}, "structure": {"cell": {"a": 3.54, "c": 14.042}, "sites": [["Ca", "1a", 0, 0, 0], ["Ca", "2g", 0, 0, 0.2618], ["Mg", "1b", 0, 0, 0.5], ["Au", "2h", 0.5, 0.5, 0.131], ["Au", "2h", 0.5, 0.5, 0.3961]], "relaxed_in": "r²SCAN", "starting_structure": "a calculated one from the Alexandria database"}, "ground_state": {"method": "r²SCAN", "program": "dft", "energy_above_hull_meV_per_atom": 37, "magnetic_order": "none"}, "notes_on_the_results": {"notes": ["At Au2, a coarser mesh of k-points changes the gradient by 6%.", "By Löwdin's projections in the DFT code, Au1's d orbitals hold 9.71 electrons, and dxy + dx²−y² − (dxz + dyz)/2 − dz² is 0.00, with z along the axis of Vzz; Au2's d orbitals hold 9.77 electrons, and dxy + dx²−y² − (dxz + dyz)/2 − dz² is +0.01, with z along the axis of Vzz. These counts move charge from anions to cations, so they compare only between sites with like neighbours, and to about 0.03 electron. A positive imbalance makes Vzz more positive, but uneven p orbitals, which aren't counted, often outweigh it.", "The gradient at Au1 and Au2 is less sure than the known error says. Those of linear gold(I) were 11 to 38% too small, and those of square-planar gold(III) up to 1.9 mm/s off, most of all where the measured one is near zero.", "At Ca1, Ca2 and Mg, a coarser mesh of k-points may change the gradient by up to a quarter, or by 0.04 × 10²¹ V/m² where it is small."]}, "run_times": {"this_property": ["r²SCAN single point with electric field gradients (8 atoms, 2,312 k-points): 86 s on 4 vCPUs (Intel Xeon).", "r²SCAN single point with electric field gradients on a coarser k-mesh as a check (8 atoms, 1,014 k-points): 34 s on 4 vCPUs (Intel Xeon).", "r²SCAN single point (8 atoms, 484 k-points): 18 s on 4 vCPUs (AMD EPYC).", "Together these used 9.2 vCPU-minutes."]}}